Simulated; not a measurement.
{"formula": "LaGa4", "space_group": "I4/mmm", "property": "Bader charges", "method": {"name": "r²SCAN, with Bader's analysis of the density", "program": "our DFT code", "known_error": "In our tests on over 100 crystals, our DFT code's and VASP's mean charges of an element differed by 0.01 e in the median, and by about 0.3 e at most, in perchlorates, where our DFT code's match a calculation with all the electrons."}, "notes": ["Sites are numbered by element in the order of the structure's list, and are given only where an element's atoms differ by 0.05 e or more.", "A Bader charge is not an oxidation state: in a salt it's usually smaller, and in an alloy it also counts how the atoms share the space.", "Our own script averages the atoms' charges, and gives any maximum of the density on a bond between two like atoms of a non-metal or metalloid to those atoms.", "Electrons between the atoms, as in an electride, count as an atom's unless the density has a maximum there."], "values": {"mean_charges_e": {"La": 1.49, "Ga": -0.37}, "charges_of_unlike_sites_e": {"Ga1": -0.34, "Ga2": -0.4}, "mean_basin_volumes_Å3": {"La": 23.4, "Ga": 19.7}}, "structure": {"cell": {"a": 4.518, "c": 10.027}, "sites": [["La", "2a", 0, 0, 0], ["Ga", "4d", 0, 0.5, 0.25], ["Ga", "4e", 0, 0, 0.3768]], "relaxed_in": "r²SCAN", "starting_structure": "a calculated one from the Alexandria database"}, "ground_state": {"method": "r²SCAN", "program": "our DFT code", "energy_above_hull_meV_per_atom": 1, "magnetic_order": "none"}, "run_times": {"this_property": ["Our DFT code, r²SCAN single point with Bader charges (5 atoms, 864 k-points): 17 s on 4 vCPUs (AMD EPYC)."]}}